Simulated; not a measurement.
{"material": "amorphous Ti₆₃Si₂₄La₁₃ oxide", "nominal_atomic_percent": {"La": 4.43, "O": 65.93, "Si": 8.18, "Ti": 21.47}, "how_its_cells_were_made": "The learned potential PET-MAD-S 1.6 cooled 6 melts of about 98 atoms (starting temperature 3300 to 3900 K) at 73 to 87 K/ps, with its pressure corrected to DFT's, to 45% of their starting temperature, and then to 300 K in a few ps. VASP, in r²SCAN+rVV10 without spin, then relaxed each glass's atoms and volume at 0 K. Springs kept the hot anions from pairing. So fast a quench leaves more disorder than a real glass has, and the composition may really crystallise or unmix.", "cell": "Number 3 of 6. One cell's values scatter about the glass's.", "atoms_in_the_cell": {"La": 4, "O": 64, "Si": 8, "Ti": 21}, "structure": {"method": "A learned potential's quench, last relaxed in r²SCAN+rVV10 by our DFT code.", "cubic_cell_side_angstrom": 10.527, "positions_angstrom": {"La": [[8.8, 3.99, 9.63], [1.58, 9.59, 5.36], [9.24, 4.5, 3.0], [7.93, 8.03, 3.28]], "O": [[5.3, 9.48, 10.14], [1.04, 5.63, 3.89], [4.33, 5.94, 2.99], [6.67, 7.36, 9.07], [3.99, 8.07, 1.42], [2.19, 8.5, 7.52], [10.16, 10.32, 7.18], [4.92, 5.49, 0.43], [8.82, 6.23, 4.85], [5.35, 0.94, 7.96], [9.82, 2.45, 6.51], [5.05, 8.83, 7.47], [1.94, 6.18, 1.52], [1.88, 0.75, 8.93], [5.03, 3.16, 1.22], [9.49, 9.91, 2.31], [1.87, 8.08, 3.38], [7.2, 5.9, 2.47], [5.44, 1.0, 4.59], [5.92, 3.87, 9.06], [4.12, 7.34, 9.2], [6.82, 1.27, 10.43], [10.11, 0.5, 10.04], [1.58, 1.56, 6.62], [3.7, 0.32, 6.35], [3.83, 1.81, 9.89], [8.62, 1.89, 8.54], [5.83, 3.21, 6.16], [10.38, 8.32, 9.64], [8.83, 6.34, 10.2], [0.67, 6.9, 6.15], [3.65, 9.64, 4.04], [5.21, 6.1, 6.95], [7.83, 4.43, 7.27], [6.96, 9.32, 5.6], [4.9, 0.13, 1.99], [3.41, 4.28, 5.04], [2.53, 5.96, 7.47], [9.54, 8.62, 5.18], [9.94, 2.03, 2.49], [3.42, 1.84, 3.49], [7.72, 3.52, 1.24], [1.8, 7.08, 9.85], [8.19, 8.96, 0.24], [10.2, 7.07, 2.05], [7.31, 1.04, 6.55], [7.49, 1.01, 2.65], [10.4, 4.61, 0.79], [5.75, 3.64, 3.47], [5.7, 8.18, 3.54], [0.89, 2.97, 4.32], [1.24, 0.29, 3.4], [3.37, 3.24, 7.83], [9.13, 0.54, 4.64], [3.32, 7.14, 5.31], [1.15, 4.22, 6.5], [0.55, 3.0, 8.86], [8.16, 3.25, 4.56], [9.25, 7.39, 7.5], [7.74, 9.69, 8.26], [2.82, 10.13, 0.5], [0.3, 5.55, 8.81], [2.83, 4.68, 9.94], [1.76, 1.97, 1.01]], "Si": [[1.13, 6.82, 2.78], [5.39, 8.32, 9.0], [9.04, 0.8, 3.03], [2.47, 1.07, 10.44], [4.29, 9.58, 0.89], [0.76, 2.75, 5.89], [9.6, 7.14, 5.91], [4.32, 0.46, 3.51]], "Ti": [[0.19, 6.26, 0.22], [8.55, 10.09, 6.09], [4.05, 7.72, 3.47], [7.98, 2.83, 6.18], [0.91, 7.39, 8.16], [3.32, 6.5, 0.24], [7.15, 0.79, 8.69], [2.14, 5.52, 5.43], [6.01, 4.57, 7.36], [5.65, 5.04, 2.15], [9.83, 9.58, 0.47], [3.37, 1.44, 7.83], [1.34, 1.86, 2.84], [5.57, 10.5, 6.32], [1.7, 4.32, 8.42], [6.65, 2.12, 1.44], [3.78, 7.28, 7.13], [4.43, 3.68, 10.1], [4.66, 2.99, 4.64], [8.41, 7.85, 9.23], [10.5, 1.22, 8.26]]}}, "density": {"method": "The volume that VASP's r²SCAN+rVV10 gave after the learned potential's quench.", "known_error": "It was 4% from the measured density (root mean square) in 45 oxide glasses and dense films.", "g_per_cm3": 4.0}, "thermal_conductivity": {"method": "Calculated by the harmonic theory of Allen and Feldman, in r²SCAN+rVV10 without spin, by our plane-wave PAW DFT code. That relaxed the cell's atoms again at its volume, to 0.003 eV/Å, and found its force constants by perturbation theory, at 500 eV and Γ. They were interpolated to 4×4×4 wavevectors, with the long-ranged forces of the Born charges. A mode's diffusivity sums its couplings to the others by the heat flux, and we gave that sum's delta function a Gaussian's standard deviation of 1.3 meV, which is four spacings of the lower half of the modes. The modes have Bose–Einstein statistics, and the structure is frozen at every temperature. Anharmonicity, the long free paths of sound waves, any electrons' heat and a film's interfaces are left out.", "known_error": "It usually reads low, and it failed its check on films. For about 55 bulk oxide glasses at room temperature, it gave a median 0.8 of the measured value, and 0.65 to 1.1 for eight in ten. About a quarter of those were measured as diffusivities, which we multiplied by our own heat capacities. For 19 oxide and nitride films the median was 0.8 too, but that range was 0.5 to 1.6, and it predicted the changes between one laboratory's films no better than assuming none. In–Zn and In–Ga–Zn oxides read 0.45 to 0.75, and no oxide of Hf or Zr could be checked. Other temperatures are nearly unchecked, and the cold values can be much lower still, as Si₃N₄'s was at 100 K.", "at_300_k_w_per_m_k": 0.987, "along_x_y_and_z_at_300_k_w_per_m_k": [0.962, 0.896, 1.1], "by_temperature_w_per_m_k": {"100 K": 0.453, "150 K": 0.658, "200 K": 0.805, "250 K": 0.911, "300 K": 0.987, "400 K": 1.09, "500 K": 1.14, "600 K": 1.18}}, "dielectric_response": {"method": "Perturbation theory in r²SCAN+rVV10 by our DFT code, on a shifted 2×2×2 mesh, with the ions' part from the harmonic modes at Γ. One soft mode can dominate that part in a cell.", "known_error": "These weren't themselves checked against measurements. In 356 oxide cells both constants were a median 2% above those of a method in VASP, whose static constant erred by about 25% against measured oxides. That one was 1.6 to 1.8 times too high for five of nine films with much La or Zr, and only 0.4 to 0.6 of the four highest measured constants, those of Nb₂O₅, SrTa₂O₆, LaLuO₃ and a bismuth borate.", "electronic_dielectric_constant": 4.44, "static_dielectric_constant": 20.2, "mean_born_charges_e": {"La": 4.62, "O": -2.32, "Si": 3.64, "Ti": 4.79}}, "run_times": ["r²SCAN+rVV10 relaxation, perturbation theory with a field and Allen–Feldman sums in our DFT code (97 atoms): 558 s on 16 vCPUs (AMD EPYC)."]}